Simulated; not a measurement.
{"formula": "Na3Ho2ScTe6", "space_group": "C2/m", "property": "band gap", "method": {"name": "HSE06, without phonons or spin–orbit coupling, but for the values that name the coupling", "program": "our DFT code", "known_error": "In our tests on six semiconductors with 4f electrons in the core, HSE06's gap was narrower than the measured one, mostly an edge of absorption, by 0.35 eV on average and by up to 0.6."}, "notes": ["HSE06's band edges were sought on its k-mesh, at points where the ground state's bands lie at or near their edges, and where its own levels pointed to a narrower gap. So a place that symmetry doesn't fix is usually taken from those bands, and is only rough.", "Real 4f levels can lie within the gap, and absorb light below it.", "Coordinates of k are in the reciprocal axes of the conventional cell.", "The remaining notes are on the crystal's structure and ground state.", "Ho is calculated as trivalent, with its 4f electrons held in the core, so their moment and levels are left out. Its PAW file is pslibrary's, regenerated with an added f projector that was set by agreement with VASP.", "The ground state's values with spin–orbit coupling are our DFT code's without it, plus the changes that VASP finds in r²SCAN, since our DFT code can't add it with our PAW files that hold 4f electrons in the core."], "caution": "The crystal's structure or ground state is in some doubt; see the notes after the results.", "values": {"band_gap_eV": 1.65, "gap_type": "indirect", "valence_top_at": "Γ", "conduction_bottom_at": "zone-boundary point k = (0, 1, 0)", "least_direct_gap_eV": 2.38, "least_direct_gap_at": "near k = (0, 0.72, 0)", "band_gap_with_spin_orbit_eV": 1.35, "least_direct_gap_with_spin_orbit_eV": 2.08}, "structure": {"cell": {"a": 7.481, "b": 12.959, "c": 7.823, "beta": 108.6}, "sites": [["Na", "2a", 0, 0, 0], ["Na", "4g", 0, 0.3299, 0], ["Ho", "4h", 0, 0.1662, 0.5], ["Sc", "2d", 0, 0.5, 0.5], ["Te", "4i", 0.2536, 0, 0.7306], ["Te", "8j", 0.2384, 0.3381, 0.7304]], "relaxed_in": "r²SCAN+rVV10", "starting_structure": "a calculated one from the Alexandria database"}, "ground_state": {"method": "r²SCAN+rVV10", "program": "our DFT code", "energy_above_hull_meV_per_atom": 4, "band_gap_eV": 1.25, "band_gap_with_spin_orbit_eV": 0.95, "magnetic_order_without_4f_moments": "none"}, "notes_on_the_results": {"notes": ["The gap with spin–orbit coupling is HSE06's, less the 0.30 eV that the coupling takes from the gap in VASP's r²SCAN on this structure. That is only an estimate, and may be too wide, since VASP's band edges weren't searched for. The least direct gap with it is estimated in the same way. The coupling can't be added in our DFT code, since our PAW files with 4f electrons in the core are only scalar-relativistic.", "The remaining notes are on the crystal's structure and ground state.", "The ground state's band edges weren't searched for again with spin–orbit coupling, so its gap with that may be too wide."]}, "run_times": {"this_property": ["Our DFT code, HSE06 single point with band energies (12 atoms, 45 k-points, bands at 7 k-points): 5.0 min on 16 vCPUs (Intel Xeon)."]}}